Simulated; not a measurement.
{"formula": "K2Ag2GeS4", "space_group": "Fddd", "property": "barrier to an ion's migration", "of": {"ion": "Ag", "charge": 1, "mechanism": "vacancy", "path": "the easiest"}, "method": {"name": "HSE06 in a supercell, on paths from nudged elastic bands in the learned potential PET-MAD", "program": "The DFT code, with UPET 0.3.1 and ASE 3.30 for the paths", "known_error": "In our tests on 21 barriers of charged defects in insulators, nearly all of them vacancies, HSE06 missed the measured one by 0.16 eV on average and was too low in 17, where r²SCAN missed by 0.13 eV."}, "notes": ["The barrier is the least energy, above the lowest form of one isolated vacancy, at which the hops that were found join into an endless path. The energy to make the vacancy, its binding to other defects, and zero-point motion are left out.", "The supercell has 54 atoms and repeats every 11.7 Å, with the crystal's lattice held. The vacancy is made by removing Ag⁺, against a uniform background charge, so no polaron goes with it. The lattice is r²SCAN's, and HSE06's own could give another barrier. The potential has no notion of charge, so its own energies may be those of another charge.", "The potential's own figures come from structures that the learned potential PET-MAD relaxed and DFT didn't. The potential was trained on r²SCAN, and has no notion of charge.", "HSE06 samples the supercell's whole zone with one special k-point.", "The search follows a limited number of forms and hops, and can miss a lower path.", "Fixed settings of the search for hops, unless a run says otherwise: BFGS relaxes the defect's forms to 0.015 eV/Å or for 150 steps, whichever comes first. Each hop is first relaxed halfway along, in up to 5 of the roomiest ways past the atoms in between. Only hops that may bear on a barrier, and a few more, get a band, by one of those ways. Another way gets one only if its middle lies below that band's top, so a lower way can be missed. A band starts with 5 to 9 images between its ends, and has springs of 1 eV/Å² and the improved tangent. FIRE moves it to 0.3 eV/Å or for 25 steps, and then, with its top image climbing and looser limits for the others, to 0.04 eV/Å or for 80 steps. A band that passes a resting place is split there. A top image that hasn't settled is then moved on its own, by BFGS. A hop is given up if its ends relax to other places, if over 0.12 eV/Å is left on its top image, or if an atom jumps over 2.2 Å between images. In a larger cell BFGS relaxes each form and saddle to 0.01 eV/Å or for 110 steps, with a saddle kept from moving along its unstable mode, or along its band if none is found. It counts as lost there if its fastest atom's distance to one of its 4 nearest neighbours changes by over 0.3 Å. Any band still running 120 minutes into the search is stopped, and so is any relaxation at 180 minutes.", "Fixed settings of the denser bands in PET-MAD: up to 12 hops that still have no saddle, and may decide the easiest path or the barrier that was asked for, get such bands from two starts, and keep the lower. Those have 7 to 35 images between their ends, whatever number the run has set, and springs of 5 eV/Å². FIRE moves them whole for up to 250 steps, and only then do their top images climb, by BFGS. They are given up 220 minutes into the search, and in this potential the search's other two limits on time are 180 minutes longer than usual.", "Fixed settings of DFT's correction of a hop: it takes up to 10 quasi-Newton steps, which start from the potential's force constants and move no atom over 0.2 Å. They end once the next is predicted to change the energy by under 0.02 eV, or 0.06 after the last that is allowed, and that change is added. A saddle whose first forces reach 0.15 eV/Å (rms) is also tested by a step off it, if any step is left. HSE06 takes its own such steps after the semilocal functional's, from that one's geometry and force constants wherever it has settled the cell.", "The remaining notes are on the crystal's structure and ground state.", "The crystal's relaxation began in space group C2/c with 18 atoms in the primitive cell, and ended within 0.03 Å of the higher symmetry of space group Fddd.", "r²SCAN puts Cu's and Ag's filled d levels too high, so such a compound's gap is typically 0.6 to 1.1 eV too narrow, and can close."], "caution": "Some of these results are doubtful; see the notes after them.", "values": {"barrier_eV": 0.79, "hops_calculated_in_DFT": [{"between": "two Ag sites", "length_Å": 4.3, "saddle_above_the_lowest_form_eV": 0.79}, {"between": "two Ag sites", "length_Å": 4.3, "saddle_above_the_lowest_form_eV": 0.8}], "neighbours_of_the_moving_ion": {"at_the_limiting_saddle": "2 S at 2.29 Å and 2 K at 3.38 Å", "nearest_other_atom_there": "S at 3.83 Å", "nearest_S_there_had_they_not_moved": "1.82 Å", "nearest_S_when_it_is_on_its_lattice_site": "2 at 2.41 Å"}, "by_the_learned_potential_alone": {"barrier_without_size_correction_eV": 0.91, "energies_along_the_limiting_hop_without_size_correction_eV": [0.0, 0.08, 0.32, 0.72, 0.91, 0.91, 0.91, 0.73, 0.29, 0.08, 0.0], "limiting_hop_bows_by_Å": 0.2}}, "structure": {"origin_choice": 2, "cell": {"a": 6.378, "b": 13.378, "c": 21.075}, "sites": [["K", "16g", 0.125, 0.125, 0.3123], ["Ag", "16g", 0.125, 0.125, 0.5516], ["Ge", "8a", 0.125, 0.125, 0.125], ["S", "32h", 0.0668, 0.273, 0.4357]], "relaxed_in": "r²SCAN", "starting_structure": "a measured one from the Crystallography Open Database"}, "ground_state": {"method": "r²SCAN", "program": "dft", "energy_above_hull_meV_per_atom": 0, "magnetic_order": "none"}, "notes_on_the_results": {"notes": ["The path also needs 1 other kind of hop, with a lower saddle, which this calculation left to the potential.", "The barrier isn't corrected for the strain between the defect and its periodic copies, which is often worth 0.1 eV. The potential's correction, from a cell of 324 atoms (21.1 Å), wasn't applied, since not every form and saddle could be followed into that cell.", "For comparison, r²SCAN by the DFT code puts the limiting saddle 0.90 eV above the same form of the vacancy, in the same supercell, where HSE06 has 0.79.", "On the vacancy as r²SCAN had relaxed it, HSE06 found forces of 0.09 eV/Å (rms), and took 1 step, which moved atoms by up to 0.05 Å. On the saddle as r²SCAN had relaxed it, HSE06 found forces of 0.09 eV/Å (rms), and took 1 step, which moved atoms by up to 0.07 Å.", "Of 5 candidate hops, the potential has a finished band for 3. With no correction for the cell's size, it has the limiting hop's top at 0.91 eV. The lowest hop that this calculation left to the potential is one of 3.09 Å along c, with its top at 0.08 eV. Those with no finished band include one of 6.23 Å, whose roughly relaxed middle lies at 1.72 eV.", "HSE06's barrier was sought only for the easiest path. In the semilocal functional, the easiest path takes 0.90 eV, and joining hops into one network in all three directions takes 0.90 eV, by a calculation that rests partly on structures which only the potential relaxed.", "In the supercell the potential has 0.91 eV for the saddle that limits its own easiest path, and on the same structures, with no atom moved, a second potential, PET-OMat, has 0.83 eV."]}, "run_times": {"this_property": ["HSE06 single point, 7 runs: from 14 s (18 atoms, 12 k-points) to 58 s (53 atoms, 1 k-point, charged cell) on 16 vCPUs (AMD EPYC), summing to 5.0 min.", "r²SCAN single point, 7 runs: from 9 s (18 atoms, 12 k-points) to 26 s (53 atoms, 1 k-point, charged cell) on 4 vCPUs, summing to 2.3 min.", "The learned potential PET-MAD, relaxations and nudged elastic bands for a vacancy's hops, then single points of the smaller cell in PET-OMat (53 atoms, at least 3 paths, minima and saddles relaxed again with 323 atoms): 86 s on 16 vCPUs (Intel Xeon).", "The learned potential PET-MAD, finite-difference Hessian to precondition DFT's steps, 3 runs (53 atoms): 34 to 45 s each on 4 vCPUs (AMD EPYC), summing to 2.0 min.", "Together these used 2.0 vCPU-hours."]}}